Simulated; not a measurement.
{"property": "XPS core-level shifts at a defect", "host": "monoclinic ZrO₂", "formula": "ZrO2", "space_group": "P2_1/c", "defect": "N on a site of O next to Si on a site of Zr", "symbol": "N_O–Si_Zr(-1)", "charge": -1, "series": ["Core-level shifts of Si in monoclinic ZrO₂", "Core-level shifts of N in monoclinic ZrO₂", "Core-level shifts of the host's atoms around a guest on a site of O next to Si on a site of Zr in monoclinic ZrO₂"], "method": "Every value is calculated by DFT, and not measured, in the plane-wave PAW program VASP 6.6.1. The cell has 144 sites, on a lattice from r²SCAN in our DFT code, with one mean-value k-point, a cutoff of 410 eV and the PAW files N, O, Si_GW and Zr_sv. The start is the lowest state of this charge in an earlier search of many sites, shapes and spins, in r²SCAN and HSE06. Its relaxation is in the meta-GGA r²SCAN, as a closed shell. That state's bonds, charges and core levels are used to choose at most three atoms, within 5.5 Å of the defect. On that structure, r²SCAN, the screened hybrid HSE06 and the GGA PBEsol give each one's binding energy as the difference of two total energies (ΔSCF), without and with a whole core hole. Its electron leaves the cell, the valence electrons relax, and the atoms and the other core electrons are held. The hole has no spin, and there is no spin–orbit coupling. Such an energy holds a constant of the PAW file, so only its shift is given, from a reference in the same supercell. Our own code aligns each cell with the perfect one by its far atoms' core levels, and takes out the potential of a charged defect's images, as Kumagai and Oba's point charges (Phys. Rev. B 89, 195205) in the crystal's calculated static permittivity. Bader charges are from critic2, with the smooth valence density summed in the whole density's basins, so they can differ from all-electron ones. The warm-ups start from neutral atoms' density, which in a charged cell draws a harmless warning from VASP's mixer (BRMIX).", "definitions": "A positive shift is to a higher binding energy. It's that between two peaks of one sample, with one Fermi level, in the limit of few defects. A defect that moves the Fermi level also moves all the peaks together, which isn't counted. A charged defect's own potential is counted, with no screening by free carriers or by a nearby defect of the other sign. The initial-state part is from the Kohn–Sham core level in the ground state, and the screening part is the rest, which is negative where the electrons screen the hole better than at the reference. The final state is the one that an SCF with a closed shell reached, and there are no satellites, widths or intensities. Few atoms lie beside a dilute defect, so a shift doesn't show that its peak could be seen. A small v is a vacancy.", "lab_check": "This method missed its lab check, whose mark was a mean miss of 25%. On 36 shifts of a host's atom with one or two known bonds changed, r²SCAN's mean miss was 0.63 eV, or 56% of the measured shifts' mean size (59% in HSE06 and 52% in PBEsol). Of the 34 that were measured at 0.3 eV or more, it gave 33 the right sign and 1 almost no shift, but it gave the smaller shift of Si–H in silicon the wrong sign. All are lines of O, C, Si, Ge or As, so no metal's line was checked, and none was measured at a lone defect in a bulk crystal. They are of the same bond at a surface, at an interface or in a film, where its strain, screening and charge differ. Our shift was too large in 13 of the 14 where our defect was charged (mostly O–H), and too small in 15 of the 22 where it was neutral. On 6 shifts between two forms of a guest, mostly in heavily doped or implanted samples, r²SCAN's mean miss was 2.55 eV (89%), with every sign right. Most of that miss is from two shifts in SiO₂ between forms of opposite charge, which it made about 2.5 times too large.", "known_error": "In our tests in r²SCAN, a cell about twice as large moved 35 shifts at 16 charged defects by a mean 0.02 eV (1.5% of their mean size) and at most 0.08, and 12 shifts at 6 neutral ones by a mean 0.04 eV (6%) and at most 0.15, at a deep defect in silicon. A cutoff of 600 eV with harder PAW files for the light elements moved 20 shifts by a mean 0.01 eV (0.7%). Like atoms' core levels in the perfect cells differ by up to 0.04 eV, and mostly by under 0.01, so a shift of under 0.1 eV means little. Searching 61 defects again, with three times the random moves, found a lower state at 7 of their 183 stable charges (4%).", "notes": ["In our tests on a few gas molecules, the frozen core of this PAW file for Si made Si 2p shifts about 10% larger than all-electron ΔSCF's in PySCF with bonds to F or Cl, and about 20% with bonds to O."], "lines": [{"line": "Si 2p", "atom": "Si1", "which": "the defect's own Si", "neighbours_in_r²SCAN": "3 O at 1.66 to 1.69 Å and 1 N at 1.75 Å", "Bader_charge_in_r²SCAN_e": 3.09, "against": "the line of Si_Zr(0) in the same crystal", "shift_eV": {"r²SCAN": -0.89, "HSE06": -0.92, "PBEsol": -0.82}, "agreement_between_methods": "The three methods agree on the sign. They span 0.10 eV, or 11% of their mean size.", "parts_in_r²SCAN_eV": {"initial_state": -0.71, "screening": -0.18}, "alignment_and_images_included_in_r²SCAN_eV": -0.15, "reference_sites_in_r²SCAN": [{"neighbours": "4 O at 1.64 to 1.71 Å", "Bader_charge_e": 3.15}]}, {"line": "N 1s", "atom": "N2", "which": "the defect's own N", "neighbours_in_r²SCAN": "1 Si at 1.75 Å and 3 Zr at 2.25 to 2.34 Å", "Bader_charge_in_r²SCAN_e": -1.92, "against": "the line of N_O(-1) in the same crystal", "shift_eV": {"r²SCAN": 0.58, "HSE06": 0.6, "PBEsol": 0.53}, "agreement_between_methods": "The three methods agree on the sign. They span 0.07 eV, or 12% of their mean size.", "parts_in_r²SCAN_eV": {"initial_state": 0.4, "screening": 0.18}, "alignment_and_images_included_in_r²SCAN_eV": -0.07, "reference_sites_in_r²SCAN": [{"neighbours": "4 Zr at 2.11 to 2.19 Å and 4 O at 2.59 to 2.72 Å", "Bader_charge_e": -1.68}]}, {"line": "Zr 3d", "atom": "Zr7", "which": "the Zr whose bonds the defect changes most, or one of several such, which is on or near a site of its own, 2.3 Å from the nearest part of the defect", "neighbours_in_r²SCAN": "6 O at 2.09 to 2.24 Å and 1 N at 2.28 Å", "Bader_charge_in_r²SCAN_e": 2.61, "against": "the line of Zr in the perfect crystal", "shift_eV": {"r²SCAN": -0.43, "HSE06": -0.46, "PBEsol": -0.4}, "agreement_between_methods": "The three methods agree on the sign. They span 0.06 eV, or 14% of their mean size.", "parts_in_r²SCAN_eV": {"initial_state": -0.34, "screening": -0.09}, "alignment_and_images_included_in_r²SCAN_eV": -0.21, "reference_sites_in_r²SCAN": [{"neighbours": "7 O at 2.05 to 2.27 Å", "Bader_charge_e": 2.66}]}], "structure_in_r²SCAN": {"shape": "One Si lies 0.77 Å from a 7-fold site of Zr, with 3 O at 1.66 to 1.69 Å and 1 N at 1.75 Å. One N lies 0.47 Å from a 4-fold site of O, with 1 Si at 1.75 Å, 3 Zr at 2.25 to 2.34 Å and 6 O at 2.47 to 2.84 Å. Those two atoms are 1.75 Å apart. The site of O that holds N is of kind 1 of 2, which has 4 Zr at 2.15 to 2.27 Å in the perfect crystal.", "largest_force_eV_per_Å": 0.03, "triplet_above_the_closed_shell_at_this_structure_and_k_point_eV": 3.92, "nearest_and_most_shifted_atoms": {"columns": "atom, x, y and z (Å from the defect's middle), Bader charge (e), and initial-state shift (eV; N 1s, O 1s, Si 2p and Zr 3d) from its own site in the perfect crystal, or for one of the defect's own atoms from its reference", "rows": ["Si1 0.809 -0.254 -0.222 +3.09 -0.71", "N2 -0.809 0.254 0.222 -1.92 +0.40", "O3 1.484 0.762 -1.341 -1.50 +0.24", "O4 1.438 0.260 1.247 -1.47 +0.18", "O5 1.819 -1.607 -0.297 -1.49 +0.19", "Zr6 -1.790 1.804 -1.074 +2.64 -0.23", "Zr7 -0.094 1.516 1.986 +2.61 -0.34", "Zr8 -2.219 -1.131 1.477 +2.64 -0.30", "O9 -0.760 2.962 0.582 -1.36 -0.10", "O10 -0.862 -2.457 0.628 -1.29 -0.68", "O11 -0.897 0.498 -2.518 -1.29 -0.76", "O12 -1.654 0.388 2.929 -1.36 -0.11", "Zr13 2.900 -1.145 1.623 +2.63 -0.17", "O14 -0.389 -2.257 -2.176 -1.29 -0.78", "O15 -3.116 -1.836 -0.340 -1.29 -0.29", "O16 -3.567 0.777 -1.388 -1.30 -0.20", "Zr17 -1.843 -3.277 -1.082 +2.66 -0.38", "Zr18 -1.430 -1.137 -3.677 +2.65 -0.40", "Zr19 -0.086 -3.781 1.964 +2.65 -0.35", "O20 -2.739 -2.568 -2.951 -1.30 -0.37", "O21 -1.225 -4.901 0.305 -1.35 -0.35"]}, "references": {"N_O(-1)": "One N lies on a 4-fold site of O, with 4 Zr at 2.11 to 2.19 Å and 4 O at 2.59 to 2.72 Å. The site of O that holds N is of kind 1 of 2, which has 4 Zr at 2.15 to 2.27 Å in the perfect crystal.", "Si_Zr(0)": "One Si lies 0.75 Å from a 7-fold site of Zr, with 4 O at 1.64 to 1.71 Å."}, "primitive_cell_Å": ["5.1534 0.0000 -0.0098", "0.0000 5.2249 0.0000", "-0.8617 0.0000 5.2606"], "supercell_matrix": [[-1, -2, -1], [1, -2, 1], [-2, 1, 1]], "nearest_image_Å": 12.5}, "run_times": ["r²SCAN relaxation in VASP, with core levels and a triplet's single point, 3 runs (144 atoms): 720 to 1,178 s each on 16 vCPUs (AMD EPYC, Intel Xeon).", "r²SCAN relaxation of the perfect cell in VASP, with core levels and Bader charges (144 atoms): 405 s on 16 vCPUs (AMD EPYC).", "r²SCAN single point in VASP, and its Bader charges in critic2, 4 runs (144 atoms): 221 to 373 s each on 16 vCPUs (AMD EPYC).", "r²SCAN single points without a core hole and with each, in VASP, from a semilocal warm-up, 5 runs (144 atoms): 296 to 1,122 s each on 16 vCPUs (AMD EPYC).", "HSE06 single point without a core hole, in VASP, from a semilocal warm-up, 4 runs (144 atoms): 1,057 to 1,479 s each on 16 vCPUs (AMD EPYC, Intel Xeon).", "HSE06 single point with a core hole, in VASP, from a semilocal warm-up, 8 runs (144 atoms): 834 to 1,271 s each on 16 vCPUs (AMD EPYC, Intel Xeon).", "PBEsol single points without a core hole and with each, in VASP, from a semilocal warm-up, 5 runs (144 atoms): 230 to 821 s each on 16 vCPUs (AMD EPYC, Intel Xeon).", "PBEsol single point without a core hole, in VASP, from a semilocal warm-up (144 atoms): 140 s on 16 vCPUs (AMD EPYC)."]}